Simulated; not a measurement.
{"formula": "GeSi3", "space_group": "P-4m2", "property": "a dopant's or impurity's charge states, levels and formation energy", "of": {"defect": "Pb on Si's site", "site": ["Si", "2g", 0, 0.5, 0.2549]}, "series": ["Guests on Si's site in GeSi3 (P-4m2)", "Pb on Si's site in different crystals"], "results": {"r²SCAN": {"method": {"name": "r²SCAN supercell at one k-point, searched from several starting structures in PBEsol, corrected for its size, and set against HSE06's band edges, with the energies of the states that are stable or nearly so from a larger supercell of 96 atoms at four k-points", "program": "VASP 6.6.1 for the supercells and the alignment of the band edges, and our DFT code for the host's permittivities, gap in HSE06 and competing phases, with our own scripts for the search, the relaxations and the size correction", "known_error": "As it's run here, against 16 measured levels of s and p elements on a site (12 in Si or Ge), this method was 0.09 eV off on average, or 7% of the gap (34% at worst), where guessing mid-gap is 31% off. That passed our mark. It gave no value for 2 more. For impurities of all sorts it missed our pass mark in Ge, since it lacked over a fifth of the levels and it often mistook the change from one guest to another: 29 levels were 24% of the gap off on average, and mostly too high. The tests of the method as it's run here weren't blind: the calculation, and our rules for which values count, were refined after results on those cases had been seen, though nothing was fitted to them. Formation energies were checked only for 8 interstitial 3d metals in Si, and were 0.43 eV (16%) from measured ones on average, and mostly too low.", "formation_energies": "They are VASP's, all raised by 0.03 eV, which is our DFT code's difference from it on single points at a charge of 0, each with its own elements. That is because VASP's PAW files here are lighter."}, "values": {"host_band_gap_in_HSE06_eV": 0.92, "stable_charges": [0], "transition_levels": [], "formation_energy_with_fermi_level_at_valence_band_top_eV": {"0": 1.18}, "formation_energy_with_fermi_level_in_mid_gap_eV": 1.18, "growth_for_these_energies": {"favours_the_defect": "most", "chemical_potentials_from_elements_at_0_K_eV": {"Pb": 0.0, "Si": 0.0}, "in_equilibrium_with": ["the phases into which the crystal would decompose, in its place", "elemental Pb", "elemental Si"]}}, "bader_charges": {"method": "Bader's partition of r²SCAN's density in our DFT code, on VASP's structures and spins, in units of e. They are usually much smaller than formal charges.", "doubt": "For this defect, or for many in silicon, our DFT code warned of the partition, or left some electrons in basins without a nucleus. So all these charges may be far off.", "by_the_cell's_charge": {"0": {"guest": 0.0, "atom_that_it_replaces": 0.17, "nearest_neighbours": [{"element": "Ge", "count": 2, "mean_charge": -0.4, "in_the_perfect_crystal": -0.37}, {"element": "Si", "count": 2, "mean_charge": -0.02, "in_the_perfect_crystal": 0.05}]}}}, "second_code": {"method": "Our DFT code repeated the stable states in r²SCAN as single points on VASP's structures and spins, with its own PAW files and its own energies of the elements. It then searched each for a lower electronic state, with the spin free and the atoms held. The structures, the band edges, any change in a larger supercell and any hydrogen-like estimate are taken from the first calculation, so those aren't checked.", "formation_energy_from_the_elements_in_mid_gap": {"VASP_eV": 1.16, "dft_eV": 1.18, "difference_as_percent": 2.2}, "search_by_charge": {"0": "It found no state more than 0.05 eV lower."}}}, "HSE06": {"method": {"name": "HSE06 supercell at one k-point, with the atoms relaxed from where r²SCAN left them after a search in PBEsol, and corrected for its size, with r²SCAN's changes of energy in a larger supercell of 96 atoms at four k-points", "program": "Our DFT code, after the semilocal runs in VASP 6.6.1, with our own scripts for the search, the relaxations and the size correction", "known_error": "As it's run here, against 18 measured levels of s and p elements on a site (13 in Si or Ge), this method was 0.08 eV off on average, or 9% of the gap (36% at worst), and mostly too high, where guessing mid-gap is 32% off. That passed our mark. For impurities of all sorts it missed our pass mark in Ge, since it lacked over a fifth of the levels and it often mistook the change from one guest to another: 30 levels were 24% of the gap off on average, and mostly too high. The tests of the method as it's run here weren't blind: the calculation, and our rules for which values count, were refined after results on those cases had been seen, though nothing was fitted to them."}, "values": {"host_band_gap_eV": 0.91, "stable_charges": [0], "transition_levels": []}}, "DD-RSH-CAM": {"method": {"name": "DD-RSH-CAM supercell at one k-point, with the atoms relaxed from where r²SCAN left them after a search in PBEsol, and corrected for its size, with r²SCAN's changes of energy in a larger supercell of 96 atoms at four k-points", "program": "Our DFT code, after the semilocal runs in VASP 6.6.1, with our own scripts for the search, the relaxations and the size correction", "known_error": "As it's run here, against 16 measured levels of s and p elements on a site (13 in Si or Ge), this method was 0.10 eV off on average, or 10% of the gap (42% at worst), and mostly too high, where guessing mid-gap is 31% off. That passed our mark. It gave no value for 2 more. For impurities of all sorts it missed our pass mark in Ge, since it lacked over a fifth of the levels and it often mistook the change from one guest to another: 30 levels were 23% of the gap off on average, and mostly too high. The tests of the method as it's run here weren't blind: the calculation, and our rules for which values count, were refined after results on those cases had been seen, though nothing was fitted to them."}, "values": {"host_band_gap_eV": 0.86, "stable_charges": [0], "transition_levels": []}}}, "agreement": "The functionals r²SCAN, HSE06 and DD-RSH-CAM agree that this defect stays neutral, with no donor or acceptor level. These results aren't independent: the hybrids start from r²SCAN's structures and spins, or from each other's, and try no other charge, and r²SCAN takes HSE06's band edges.", "formation_energy_from_the_elements_in_mid_gap": {"about": "The guest comes from its element at 0 K, and any atom that it replaces returns to its own, so no compound limits their chemical potentials. The Fermi level is in the middle of HSE06's gap, and each method has its own lowest charge there. The elements have r²SCAN's structures and magnetic orders in each method, but for weak moments and moves worth under 0.05 eV, and any change that r²SCAN found in a larger supercell is added in each. Unless it's noted otherwise, the r²SCAN and rev-vdW-DF2 values are VASP's, shifted by our DFT code's difference from it on single points in r²SCAN. The HSE06 value comes from the same code and supercells as its levels, with no dispersion forces. The rev-vdW-DF2 value comes from single points in VASP on r²SCAN's structures and spins, at each charge within 0.5 eV of the lowest in r²SCAN. HSE06's and rev-vdW-DF2's formation energies haven't been checked against measurements.", "r²SCAN": {"program": "VASP, shifted towards our DFT code", "charge": 0, "energy_eV": 1.18}, "HSE06": {"program": "our DFT code", "charge": 0, "energy_eV": 1.22, "by_charge_with_fermi_level_at_valence_band_top_eV": {"0": 1.22}}, "rev-vdW-DF2": {"program": "VASP, shifted towards our DFT code", "charge": 0, "energy_eV": 1.41}, "agreement": {"on_the_sign": "they agree", "spread_eV": 0.23, "spread_as_percent_of_the_mean_size": 18}}, "explaining_quantities": {"about": "These are for the first supercell, and the charges that came out stable, except those whose energy is only an estimate. Each functional relaxes from the last one's structure, and stops once it's predicted to gain under 8 meV more (16 in r²SCAN, after its first step), so distances may be a few hundredths of an Å off its own minimum, or still the last one's. One k-point can split bonds that should be equal, by as much as 6% for a soft centre in a narrow gap, and so a splitting of that size doesn't show a real distortion. A guest's move off its site may be false too. Orbitals are Kohn–Sham ones at the supercell's one k-point, which misses the band edges, and count from that functional's own valence-band top with no correction for the cell's charge, so they aren't transition levels. The nearest atoms needn't all be bonded.", "host_band_edges_on_r²SCAN's_structure_with_the_mean_potentials_aligned": {"r²SCAN": {"valence_band_top_eV": 0.0, "conduction_band_bottom_eV": 0.57}, "HSE06": {"valence_band_top_eV": -0.23, "conduction_band_bottom_eV": 0.69}}, "host_static_permittivity_in_r²SCAN_principal_values": [12.4, 12.4, 12.4], "r²SCAN": {"moments_and_shares": "within VASP's atomic spheres", "nearest_atoms_of_the_replaced_atom_Å": {"Si": [2.36, 2.36], "Ge": [2.39, 2.39]}, "by_charge": {"0": {"no_atom_moved_in_this_functional": true, "nearest_atoms_Å": {"Si": [2.6, 2.6], "Ge": [2.62, 2.62]}, "guest_off_its_site_Å": 0.01, "largest_move_of_a_host_atom_Å": 0.24, "the_cell's_moment_μB": 0, "highest_filled_orbital": {"eV": -0.12, "percent_on_the_guest": 7}, "lowest_empty_orbital": {"eV": 1.12, "percent_on_the_guest": 5}}}}, "HSE06": {"moments_and_shares": "Hirshfeld's and Voronoi's, in our DFT code", "nearest_atoms_of_the_replaced_atom_Å": {"Si": [2.36, 2.36], "Ge": [2.39, 2.39]}, "by_charge": {"0": {"nearest_atoms_Å": {"Si": [2.57, 2.57], "Ge": [2.6, 2.6]}, "guest_off_its_site_Å": 0.01, "largest_move_of_a_host_atom_Å": 0.21, "the_cell's_moment_μB": 0, "highest_filled_orbital": {"eV": -0.16, "percent_on_the_guest": 5}, "lowest_empty_orbital": {"eV": 1.49, "percent_on_the_guest": 2}}}}, "DD-RSH-CAM": {"moments_and_shares": "Hirshfeld's and Voronoi's, in our DFT code", "nearest_atoms_of_the_replaced_atom_Å": {"Si": [2.36, 2.36], "Ge": [2.39, 2.39]}, "by_charge": {"0": {"nearest_atoms_Å": {"Si": [2.58, 2.58], "Ge": [2.61, 2.62]}, "guest_off_its_site_Å": 0.02, "largest_move_of_a_host_atom_Å": 0.23, "the_cell's_moment_μB": 0, "highest_filled_orbital": {"eV": -0.15, "percent_on_the_guest": 6}, "lowest_empty_orbital": {"eV": 1.4, "percent_on_the_guest": 2}}}}}, "structure": {"host": {"relaxed_in": "r²SCAN", "relaxed_by": "our DFT code", "cell": {"a": 3.886, "c": 5.493}, "sites": [["Ge", "1a", 0, 0, 0], ["Si", "1c", 0.5, 0.5, 0.5], ["Si", "2g", 0, 0.5, 0.2549]], "starting_structure": "an ordered model of a disordered alloy, made by putting other elements into a structure from the Materials Project or the Crystallography Open Database and relaxing it with the learned potential PET-OMat"}, "defect_in_r²SCAN": {"supercell_vectors_Å": [[-3.886, -7.771, -5.493], [3.886, -7.771, 5.493], [-7.771, 3.886, 5.493]], "the_16_nearest_atoms_from_the_guest_by_charge_Å": {"0": [["Si", 2.13, 0.01, 1.49], ["Si", -2.14, -0.01, 1.48], ["Ge", 0.0, 2.11, -1.56], ["Ge", -0.01, -2.11, -1.55], ["Si", -1.97, -1.97, 2.72], ["Si", -0.01, 3.9, -0.01], ["Si", -1.98, 1.96, 2.72], ["Si", 0.02, -3.9, -0.01], ["Si", 1.99, -1.96, 2.73], ["Si", 1.99, 1.98, 2.73], ["Si", -3.93, -0.02, -0.03], ["Si", 3.94, 0.02, 0.02], ["Si", 1.98, -1.97, -2.85], ["Si", 1.98, 1.96, -2.86], ["Si", -1.97, 1.97, -2.86], ["Si", -1.98, -1.99, -2.86]]}}}, "notes": {"on all the methods": ["Charges from +2 to −2 were calculated, in a supercell of 48 atoms whose images lie 10.3 Å apart. There, at one mean-value k-point, away from Γ, VASP relaxed 34 defect structures with PBEsol, and then, with r²SCAN, the best at each charge that the defect held. A relaxation stops, often at its first step in the second functional, once it is predicted to gain under 4 meV more in the first or 8 meV in the second (16 after its first step), and that gain is counted. One that runs out of steps may have up to 50 meV left. The size correction (after Kumagai and Oba) uses a static permittivity of 12.4. Of the structures in PBEsol, 4 began from random distortions on the reported site, at a charge of 0. Where PBEsol left other forms near the best there, the lowest few were relaxed in r²SCAN too. That stage found no clearly lower state that is counted. Each of two sites of Si had its own search through the charges. The numbers here are for the site Si2, on which the defect costs least in r²SCAN, to within 0.1 eV, in mid-gap.", "Spin–orbit coupling is left out, and could move a level in the 6p shell of Pb by half an eV or more, though hardly one in its 6s shell.", "The levels on the other site are only for information, and are from r²SCAN's energies in the first supercell, counted from HSE06's valence-band top. On Si1 it costs 0.12 eV more in mid-gap, and has no level in the gap.", "An electron that might trap itself beside it wasn't sought.", "Only the nearest neighbours are listed, so longer bonds may be left out.", "An element's sites are numbered in the order in which the structure lists them.", "Every value leaves out spin–orbit coupling, which in r²SCAN narrows the host's gap by 0.04 eV (7%).", "The host was relaxed with its symmetry kept. On a coarser k-mesh that both codes took, VASP's gap with the supercell's PAW files differs from our DFT code's in HSE06 by +0.010 eV (+1.1%), and in DD-RSH-CAM by +0.031 eV (+3.5%).", "DD-RSH-CAM's share of exact exchange comes from the electronic permittivity in r²SCAN, and wasn't made self-consistent. Fitted to the screening in the random-phase approximation on r²SCAN's bands, its inverse range is 1.23 Å⁻¹.", "The search can still miss a lower structure. In 91 settled defects of a random sample, twelve further random starting structures at each charge that they held lowered the least energy at some Fermi level by over 0.1 eV in 11, in r²SCAN's first supercell. The median of those falls was 0.4 eV (17% of the gap), and the largest 1.9 eV. Counting unstable charges too, 27 of 424 states fell by over 0.1 eV. This record's values include no such further random structures.", "To scale any error here, 0.1 eV is 11% of this crystal's gap in HSE06. The tests and other runs of ours that the methods' notes cite mostly used earlier builds of the programs."], "on r²SCAN": ["Aligned by the mean electrostatic potential, HSE06's valence-band top lies 0.23 eV below r²SCAN's, and its conduction-band bottom 0.12 eV above r²SCAN's, whose gap is 0.57 eV with the supercell's settings. Unless it is said below, a deep level stays put while those edges move, so its depth changes by that edge's shift.", "With r²SCAN, VASP also relaxed the states that are stable or nearly so in a larger supercell, of 96 atoms whose images lie 13.5 Å apart, and corrected them likewise. That changed their energies by −0.03 eV at 0. In that cell they and the perfect crystal were last relaxed with four k-points in place of one, which by itself changed their energies by up to 0.01 eV. The results include those changes, while the structures are the first cell's. Any other charge takes the change of the nearest one that was repeated. Counting from the valence-band top, the first cell alone gave no level in the gap.", "The defect is neutral at every Fermi level, with no level in the gap.", "At a charge of 0, it has 2 Si at 2.60 Å and 2 Ge at 2.62 Å, where Si had 2 Si at 2.36 Å and 2 Ge at 2.39 Å.", "These energies put the crystal 8 meV per atom above its competing phases of other formulas, which is within the functional's error, so it is taken as level with them, which narrows the chemical potentials' range or fixes them.", "The chemical potentials rest on energies at 0 K in r²SCAN, by our DFT code, of the elements, the host and any competing phases, each relaxed within its symmetry and searched for lower magnetic states in small cells. Those phases were picked from lists of known and predicted crystals by earlier calculations and learned potentials' estimates, so one may have been missed. Unmeasured cells that seem to be only the host with a little of the guest weren't counted."], "on HSE06": ["Our DFT code then relaxed the perfect cell and one of the defect's structures in HSE06, on the same lattice. The perfect cell's atoms hardly moved. The valence-band top and the gap of 0.91 eV are HSE06's by our DFT code for the crystal's own cell, whose atoms were relaxed likewise, but on a k-mesh and with its symmetry kept. That narrowed the gap by 0.01 eV.", "At each structure's end our DFT code searched for a lower electronic state, with the net spin free. The atoms were held in that search, so it can miss a state that is lower only once they have moved. For the states that count it found none more than 0.03 eV lower.", "With r²SCAN, VASP also relaxed the states that are stable or nearly so in a larger supercell, of 96 atoms whose images lie 13.5 Å apart, and corrected them likewise. That changed their energies by −0.03 eV at 0. In that cell they and the perfect crystal were last relaxed with four k-points in place of one, which by itself changed their energies by up to 0.01 eV. HSE06 wasn't run in that cell, and its energies at those charges are given the same changes. Any other charge takes the change of the nearest one that was repeated.", "The defect is neutral at every Fermi level, with no level found in the gap. No positive state was found to be stable in the gap. No negative state was found to be stable in the gap.", "Counting from the valence-band top, the study from r²SCAN's energies, in HSE06's gap of 0.92 eV on r²SCAN's structure, has no level in the gap.", "At a charge of 0, it has 2 Si at 2.57 Å and 2 Ge at 2.60 Å, where Si had 2 Si at 2.36 Å and 2 Ge at 2.39 Å.", "The defect's own relaxation in HSE06 gained 0.01 eV at 0."], "on DD-RSH-CAM": ["Our DFT code then relaxed the perfect cell and one of the defect's structures in DD-RSH-CAM, on the same lattice. The perfect cell's atoms hardly moved. The valence-band top and the gap of 0.86 eV are DD-RSH-CAM's by our DFT code for the crystal's own cell, whose atoms were relaxed likewise, but on a k-mesh and with its symmetry kept. That narrowed the gap by 0.03 eV. DD-RSH-CAM's share of exact exchange falls from 100% at short range to 8% at long range, which is the inverse of the crystal's electronic permittivity, and is half way between at 0.4 Å.", "At each structure's end our DFT code searched for a lower electronic state, with the net spin free. The atoms were held in that search, so it can miss a state that is lower only once they have moved. For the states that count it found none more than 0.03 eV lower.", "With r²SCAN, VASP also relaxed the states that are stable or nearly so in a larger supercell, of 96 atoms whose images lie 13.5 Å apart, and corrected them likewise. That changed their energies by −0.03 eV at 0. In that cell they and the perfect crystal were last relaxed with four k-points in place of one, which by itself changed their energies by up to 0.01 eV. DD-RSH-CAM wasn't run in that cell, and its energies at those charges are given the same changes. Any other charge takes the change of the nearest one that was repeated.", "The defect is neutral at every Fermi level, with no level found in the gap. No positive state was found to be stable in the gap. No negative state was found to be stable in the gap.", "Counting from the valence-band top, the study from r²SCAN's energies, in HSE06's gap of 0.9 eV, has no level in the gap.", "At a charge of 0, it has 2 Si at 2.58 Å and 2 Ge at 2.62 Å, where Si had 2 Si at 2.36 Å and 2 Ge at 2.39 Å.", "The defect's own relaxation in DD-RSH-CAM gained 0.00 eV at 0."]}, "run_times": ["HSE06 single point, with a search for lower states, in our DFT code (48 atoms): 65 s on 8 vCPUs (AMD EPYC).", "HSE06 relaxation, with a search for lower states, in our DFT code, 2 runs (48 atoms): 29 to 160 s each on 8 vCPUs (AMD EPYC, Intel Xeon).", "HSE06 band edges of the host in our DFT code (4 atoms): 4 s on 16 vCPUs (AMD EPYC).", "HSE06 relaxation of the host's own cell in our DFT code (4 atoms): 11 s on 8 vCPUs (Intel Xeon).", "HSE06 band edges of the host in our DFT code (4 atoms): 14 s on 8 vCPUs (Intel Xeon).", "DD-RSH-CAM single point, with a search for lower states, in our DFT code (48 atoms): 68 s on 8 vCPUs (AMD EPYC).", "DD-RSH-CAM relaxation, with a search for lower states, in our DFT code, 2 runs (48 atoms): 33 to 193 s each on 8 vCPUs (AMD EPYC, Intel Xeon).", "DD-RSH-CAM band edges of the host in our DFT code (4 atoms): 4 s on 16 vCPUs (AMD EPYC).", "DD-RSH-CAM relaxation of the host's own cell in our DFT code (4 atoms): 11 s on 8 vCPUs (AMD EPYC).", "DD-RSH-CAM band edges of the host in our DFT code (4 atoms): 12 s on 8 vCPUs (Intel Xeon).", "HSE06 single point of a reference in our DFT code, 2 runs (1 to 2 atoms): 7 to 15 s each on 8 vCPUs (AMD EPYC).", "r²SCAN single point, with a search for lower states, in our DFT code, 2 runs (48 atoms): 25 to 57 s each on 8 vCPUs (AMD EPYC, Intel Xeon).", "r²SCAN single point of a reference in our DFT code, 2 runs (1 to 2 atoms): 2 to 6 s each on 8 vCPUs (AMD EPYC)."]}